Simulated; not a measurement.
{"property": "core-level binding energies and their shifts (XPS)", "surface": "bare Al(111)", "species": "ZrCp(NMe2)3 ((cyclopentadienyl)tris(dimethylamido)zirconium), adsorbed whole. 2 of its N are each bonded to 1 Al of the surface; its Zr is bonded to 1 Al of the surface.", "structure_from": "r²SCAN+rVV10 in our DFT code relaxed it, after a search with a learned potential. It's the lowest structure found in which the adsorbate stays whole, and its reactions, which may lead lower, weren't searched for. In that functional it lies at -1.18 eV from the clean slab and the free adsorbate.", "series": ["Core levels after adsorption of compounds of Zr on bare Al(111), changing the ligands", "Core levels after adsorption of ZrCp(NMe2)3 on the close-packed faces of bare metals, changing the metal"], "slab": "The slab was cut from the bulk crystal, with 4 atomic layers. The lowest 2 are held at the bulk's places. Here its cell has 64 Al, Zr, 11 C, 23 H and 3 N in all, on 1.10 nm², which makes 0.91 of the added species per nm².", "definition": "A binding energy is the energy that takes one electron out of that atom's core shell, with the other electrons relaxed and the nuclei held, as in the main line of an X-ray photoelectron spectrum (XPS). It counts from the Fermi level. For a shift from a gas, the clean face's work function is added. A shift is this line less the other, so that a positive one is a higher binding energy. Its initial-state part is the change in the depth of the shell's Kohn–Sham level without a hole, and its final-state part is the rest, which is negative where the hole is better screened. Satellites, multiplets and vibrations are left out.", "method": "Plane-wave PAW DFT in VASP 6.6.1, in r²SCAN, RPBE and PBEsol, all on that one structure, with a cutoff of 450 eV, real-space projectors, Gaussian smearing of 0.15 eV, a Γ-centred 3×3 mesh, and the Coulomb kernel cut off across the vacuum. The PAW files are Al_GW, Zr_sv, C, H and N_GW. Each energy is the difference of two self-consistent total energies, with and without the hole (ΔSCF). The hole is spherical and has no spin, and the rest of the core is frozen. The runs have no spin. The electron goes to the Fermi level. Our own classical correction, for a charge and its mirror image with the calculated dipole, takes out the repulsion of the hole's periodic images. Charges are Bader's, from critic2, and count the hole's own. They're only a rough guide to a shift, since a hole makes its atom's basin swell, and the border between two atoms of one element moves easily. So a species' gain of Bader electrons overstates what the hole draws from the slab, most of all where its atom is bonded to the surface. A bond here is a distance within about 0.4 Å of the sum of two covalent radii.", "scale": "The calculation gives only differences, so each functional is made to match one measured line of each element, which no shift depends on: Zr 3d5/2 at 178.8 eV from the Fermi level in zirconium (as given by the X-Ray Data Booklet); N 1s at 405.52 eV in NH3 gas (as given by Jana and Herbert, 2023); C 1s at 290.84 eV in CH4 gas (as given by Wang and Chong, 2025); Al 2p3/2 at 72.7 eV from the Fermi level in aluminium (as given by Preobrajenski et al., 2021).", "known_errors": "Our lab check was on faces of metals, clean and with atoms or small molecules. r²SCAN missed 19 measured shifts of the substrate's own top atoms by 0.07 eV on average, or 20% of their mean size (RPBE by 0.06 eV and PBEsol by 0.06 eV), and by 0.1 at most, and had the right sign in 15 of the 15 of 0.2 eV or more. It missed 34 binding energies by 0.20 eV on average, or 0.05% (RPBE by 0.26 eV and PBEsol by 0.27 eV), and by 0.7 at most. In a change of those from one species or surface to another it missed by 0.29 eV, or 23% of the changes' mean size. That met our own marks. It had no case like this one, with such a species on this sort of substrate, so these values' errors may be larger. A transition metal's own line in a compound is less sure: r²SCAN missed 6 measured shifts of Ti, Cr, Fe and Co between gases by 0.45 eV on average, or 18% (HSE06 by 0.30 eV). The scale of Zr is set in a metallic crystal, and carries over to other materials less well. On such scales r²SCAN's binding energies of gases were off from measurements by -0.1 to +0.1 eV for Sn, -1.2 to -0.3 eV for Ti, -1.1 to -0.3 eV for Cr, +0.3 to +0.4 eV for Fe and +0.2 to +0.9 eV for Co (at most 0.3%), and no other element was tested. A distance between such a line and another element's has that error too, and shifts between like compounds should be surer. On the molecules by which we chose the PAW files, r²SCAN's shifts differed on average from those of all-electron PySCF, whose whole core relaxes, by 0.05 eV for Zr (2%; 4 molecules; 0.05 eV in the final-state part alone), 0.04 eV for N (1%; 8 molecules; 0.02 eV in the final-state part alone), 0.05 eV for C (1%; 10 molecules; 0.03 eV in the final-state part alone) and 0.15 eV for Al (6%; 6 molecules; 0.09 eV in the final-state part alone). In tests on Al, Cu or Ru, a line moved by 0.02 eV on average and 0.07 at most with the holes twice as far apart, at the same coverage (6 holes, in PBEsol); by 0.01 eV on average and 0.02 at most with a finer k-mesh (6 holes, in PBEsol); by 0.04 eV on average and 0.14 at most with a cutoff of 600 eV and exact projectors (6 holes, in r²SCAN). At the top of a tall species the holes' distance moved one by 0.11 eV. No thicker slab of a metal was tested. No shift of a surface species from a free molecule was checked against measurements, and such a one also has the error of the face's vacuum level. The lines are for this coverage, and include the field of the species in the other cells. In three PBEsol tests outside metals, a quarter of the coverage moved a line by 0.14 to 0.37 eV, or 14 to 27% of the species' change to the vacuum level. A line also depends on its structure: bonds 0.02 Å shorter moved one molecule's Hf 4f by 0.22 eV.", "doubts_on_the_structure": ["It counts as whole, but has 2 Zr–N bonds stretched by over 18%, and so has gone part of the way to a reaction."], "substrate": {"about": "Its own lines are of a hole in a supercell of 64 atoms of the bulk crystal, at the slab's calculated lattice. The scales' crystals have lattices of their own, so even a pure metal's line can differ a little from the one that sets its scale.", "binding_energy_eV": {"Al 2p3/2": {"r²SCAN": 72.65, "RPBE": 72.64, "PBEsol": 72.64}}, "clean_face's_work_function_eV": {"r²SCAN": 4.07, "RPBE": 3.97, "PBEsol": 4.1}, "work_function_with_the_species_in_r²SCAN_eV": 2.87}, "lines": [{"line": "Zr 3d5/2", "atom": "Zr1", "which_is": "Zr in ZrCp(NMe2)3, bonded to 3 N and 5 C, and to Al of the surface", "atoms_like_it_with_itself": 1, "bond_lengths_ang": {"N": [2.09, 2.48, 2.54], "C": [2.51, 2.51, 2.58, 2.58, 2.62], "surface Al": [3.13]}, "height_over_the_clean_face's_outermost_heavy_atom_ang": 3.1, "binding_energy_eV": {"r²SCAN": 180.74, "RPBE": 180.59, "PBEsol": 180.52}, "shifts": [{"from": "free ZrCp(NMe2)3's Zr bonded to 3 N and 5 C", "eV": {"r²SCAN": -0.65, "RPBE": -0.7, "PBEsol": -0.57}, "initial-state_part_in_r²SCAN_eV": 2.13, "final-state_part_in_r²SCAN_eV": -2.78}], "in_r²SCAN": {"bader_charge_without_and_with_the_hole_e": [2.05, 1.61], "species'_gain_of_bader_electrons_with_the_hole": 1.16, "correction_for_the_hole's_images_already_included_eV": 0.0}}, {"line": "N 1s", "atom": "N2", "which_is": "N in ZrCp(NMe2)3, bonded to 2 C and Zr, and to Al of the surface", "atoms_like_it_with_itself": 2, "bond_lengths_ang": {"C": [1.47, 1.47], "Zr": [2.54], "surface Al": [1.97]}, "height_over_the_clean_face's_outermost_heavy_atom_ang": 2.6, "binding_energy_eV": {"r²SCAN": 398.6, "RPBE": 398.58, "PBEsol": 398.75}, "shifts": [{"from": "free ZrCp(NMe2)3's N bonded to 2 C and Zr (the mean of 3 such atoms, at 402.79 eV in r²SCAN, which lie from 402.59 to 402.92)", "eV": {"r²SCAN": -0.12, "RPBE": -0.2, "PBEsol": -0.14}, "initial-state_part_in_r²SCAN_eV": 1.79, "final-state_part_in_r²SCAN_eV": -1.91}], "in_r²SCAN": {"bader_charge_without_and_with_the_hole_e": [-1.44, -1.29], "species'_gain_of_bader_electrons_with_the_hole": 0.54, "range_of_the_like_atoms'_initial-state_shifts_from_this_one_eV": [0.0, 0.1], "correction_for_the_hole's_images_already_included_eV": -0.01}}, {"line": "C 1s", "atom": "C3", "which_is": "C in ZrCp(NMe2)3, bonded to 3 H and N", "atoms_like_it_with_itself": 6, "bond_lengths_ang": {"H": [1.09, 1.1, 1.1], "N": [1.46]}, "height_over_the_clean_face's_outermost_heavy_atom_ang": 3.8, "doubt": "With a hole in every cell the work function is under 2 eV, so the species probably draws too many electrons. In one such test, putting the holes twice as far apart cut those by 30%, and the line by 0.11 eV.", "binding_energy_eV": {"r²SCAN": 285.75, "RPBE": 285.71, "PBEsol": 285.72}, "shifts": [{"from": "free ZrCp(NMe2)3's C bonded to 3 H and N", "eV": {"r²SCAN": -0.99, "RPBE": -1.05, "PBEsol": -0.98}, "initial-state_part_in_r²SCAN_eV": 1.03, "final-state_part_in_r²SCAN_eV": -2.02}], "in_r²SCAN": {"bader_charge_without_and_with_the_hole_e": [0.29, -0.8], "species'_gain_of_bader_electrons_with_the_hole": 0.65, "range_of_the_like_atoms'_initial-state_shifts_from_this_one_eV": [-0.06, 0.2], "correction_for_the_hole's_images_already_included_eV": -0.04}}, {"line": "N 1s", "atom": "N4", "which_is": "N in ZrCp(NMe2)3, bonded to 2 C and Zr", "atoms_like_it_with_itself": 1, "bond_lengths_ang": {"C": [1.45, 1.46], "Zr": [2.09]}, "height_over_the_clean_face's_outermost_heavy_atom_ang": 4.3, "doubt": "With a hole in every cell the work function is under 2 eV, so the species probably draws too many electrons. In one such test, putting the holes twice as far apart cut those by 30%, and the line by 0.11 eV. The hole draws much of an electron from the slab, although it lies over 4 Å above the surface. That state may be weak in a spectrum, whose main line would then lie higher.", "binding_energy_eV": {"r²SCAN": 398.31, "RPBE": 398.3, "PBEsol": 398.48}, "shifts": [{"from": "free ZrCp(NMe2)3's N bonded to 2 C and Zr (the mean of 3 such atoms, at 402.79 eV in r²SCAN, which lie from 402.59 to 402.92)", "eV": {"r²SCAN": -0.41, "RPBE": -0.48, "PBEsol": -0.42}, "initial-state_part_in_r²SCAN_eV": 1.53, "final-state_part_in_r²SCAN_eV": -1.94}], "in_r²SCAN": {"bader_charge_without_and_with_the_hole_e": [-1.24, -1.18], "species'_gain_of_bader_electrons_with_the_hole": 0.78, "correction_for_the_hole's_images_already_included_eV": -0.05}}, {"line": "C 1s", "atom": "C5", "which_is": "C in ZrCp(NMe2)3, bonded to H, 2 C and Zr", "atoms_like_it_with_itself": 5, "bond_lengths_ang": {"H": [1.08], "C": [1.41, 1.42], "Zr": [2.51]}, "height_over_the_clean_face's_outermost_heavy_atom_ang": 3.8, "binding_energy_eV": {"r²SCAN": 285.09, "RPBE": 285.02, "PBEsol": 285.11}, "shifts": [{"from": "free ZrCp(NMe2)3's C bonded to H, 2 C and Zr", "eV": {"r²SCAN": -0.68, "RPBE": -0.75, "PBEsol": -0.69}, "initial-state_part_in_r²SCAN_eV": 1.24, "final-state_part_in_r²SCAN_eV": -1.92}], "in_r²SCAN": {"bader_charge_without_and_with_the_hole_e": [-0.16, -1.31], "species'_gain_of_bader_electrons_with_the_hole": 0.79, "range_of_the_like_atoms'_initial-state_shifts_from_this_one_eV": [-0.02, 0.08], "correction_for_the_hole's_images_already_included_eV": -0.02}}, {"line": "Al 2p3/2", "atom": "Al6", "which_is": "surface Al bonded to 6 Al, and to N of the species", "atoms_like_it_with_itself": 2, "bond_lengths_ang": {"Al": [2.81, 2.82, 2.88, 2.91, 2.92, 2.92], "species N": [1.97]}, "height_over_the_clean_face's_outermost_heavy_atom_ang": 0.6, "binding_energy_eV": {"r²SCAN": 72.92, "RPBE": 72.95, "PBEsol": 72.93}, "shifts": [{"from": "the substrate's own line", "eV": {"r²SCAN": 0.27, "RPBE": 0.3, "PBEsol": 0.29}, "initial-state_part_in_r²SCAN_eV": 0.22, "final-state_part_in_r²SCAN_eV": 0.05}], "in_r²SCAN": {"bader_charge_without_and_with_the_hole_e": [0.79, -0.35], "correction_for_the_hole's_images_already_included_eV": 0.0}}, {"line": "Al 2p3/2", "atom": "Al7", "which_is": "surface Al bonded to 9 Al, and to Zr of the species", "atoms_like_it_with_itself": 1, "bond_lengths_ang": {"Al": "2.81 to 2.90", "species Zr": [3.13]}, "height_over_the_clean_face's_outermost_heavy_atom_ang": 0.2, "binding_energy_eV": {"r²SCAN": 72.43, "RPBE": 72.49, "PBEsol": 72.51}, "shifts": [{"from": "the substrate's own line", "eV": {"r²SCAN": -0.22, "RPBE": -0.16, "PBEsol": -0.13}, "initial-state_part_in_r²SCAN_eV": -0.19, "final-state_part_in_r²SCAN_eV": -0.03}], "in_r²SCAN": {"bader_charge_without_and_with_the_hole_e": [-0.2, -1.54], "correction_for_the_hole's_images_already_included_eV": 0.0}}], "agreement_of_the_functionals": {"shifts_whose_sign_they_agree_on": 7, "shifts_whose_sign_they_disagree_on": 0, "their_mean_span": "0.08 eV, or 16% of the shifts' mean size"}, "clean_face's_top_atoms'_binding_energies_in_r²SCAN_eV": ["Al bonded to 9 Al, 0.0 Å deep: 72.58", "Al bonded to 12 Al, 2.3 Å deep: 72.63"], "structure": {"about": "In Å, with z along the outward normal. The atoms with lines are numbered, and the rest of the species and the slab's nearest atoms follow.", "cell_ang": [[11.281, 0.0, 0.0], [-5.641, 9.77, 0.0], [0.0, 0.0, 24.0]], "atoms": ["Zr1 0.00 0.00 0.00", "N2 -2.33 0.87 -0.52", "C3 -1.45 -2.65 0.70", "N4 -0.94 -1.39 1.23", "C5 0.28 2.40 0.66", "Al6 -2.26 0.91 -2.48", "Al7 0.53 0.96 -2.93", "C 0.82 0.88 2.28", "C -0.21 1.73 1.81", "C 1.61 1.97 0.43", "C 1.93 1.03 1.43", "H 0.78 0.23 3.14", "H -1.18 1.85 2.25", "H -0.23 3.14 0.07", "H 2.26 2.30 -0.36", "H 2.88 0.55 1.57", "C -1.31 -1.36 2.64", "H -0.98 -3.51 1.19", "H -2.53 -2.74 0.86", "H -1.28 -2.73 -0.38", "H -0.72 -2.07 3.23", "H -2.36 -1.64 2.76", "H -1.19 -0.37 3.08", "C 1.61 -2.88 0.06", "N 1.88 -1.54 -0.49", "C 3.25 -1.23 -0.02", "H 0.71 -3.31 -0.37", "H 2.44 -3.57 -0.17", "H 1.49 -2.84 1.15", "H 3.97 -1.95 -0.44", "H 3.56 -0.23 -0.33", "H 3.31 -1.31 1.07", "C -3.31 -0.10 -0.01", "C -2.78 2.17 0.02", "H -3.13 -1.09 -0.41", "H -4.33 0.20 -0.29", "H -3.26 -0.16 1.09", "H -3.81 2.38 -0.32", "H -2.80 2.16 1.11", "H -2.16 2.99 -0.33", "Al 1.85 -1.49 -2.47", "Al 3.34 0.92 -3.12", "Al 1.92 3.39 -3.10", "Al -0.91 -1.51 -2.94", "Al -3.73 -1.51 -3.14", "Al -0.92 3.38 -3.10", "Al 4.71 -1.51 -3.15", "Al 0.51 -3.96 -3.13", "Al 0.55 -0.71 -5.24", "Al -0.90 1.70 -5.32", "Al 1.90 1.73 -5.36", "Al -5.11 0.92 -3.13", "Al -3.70 3.36 -3.14", "Al 3.30 -3.93 -3.12", "Al 3.33 5.81 -3.06", "Al -2.27 -0.67 -5.34", "Al -3.67 1.72 -5.39"]}, "run_times": ["the ground state of a slab in VASP, in PBEsol and then RPBE and then r²SCAN (102 atoms): 748 s on 16 vCPUs (AMD EPYC).", "a core hole of a slab in VASP, in PBEsol and then RPBE and then r²SCAN, 7 runs (102 atoms): 604 to 934 s each on 16 vCPUs (AMD EPYC, Intel Xeon)."]}